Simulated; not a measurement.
{"formula": "Cs2NaFeCl6", "space_group": "Fm-3m", "property": "the electronic and static permittivities, Born charges and optical vibrations at Γ", "method": {"name": "the dielectric response, starting from the crystal as relaxed in LDA", "program": "our DFT code", "run_in": "LDA", "as_run": ["Our DFT code calculated the response to a field and the vibrations at Γ by perturbation theory in LDA, for the relaxed crystal, in its magnetic order and averaged over that order's domains."], "by_quantity": ["birefringence: LDA, of the electrons alone, at long wavelengths; in size", "refractive index: LDA, of the electrons alone, at long wavelengths"], "in_general": "Perturbation theory gives the electronic permittivity and, except in most magnets, the Born charges. Where it can't take the ground state's functional, another stands in. Harmonic vibrations give the ions' part. Against measurements, r²SCAN's electronic permittivity was typically 5% off (HSE06's 2%), at worst 31% high or 66% low, and the top frequency 3%. Across 120 crystals, r²SCAN's static permittivity was typically 4% off below 20, and 21% above. Our DFT code gives the electrons' response and force constants. A repeat uses VASP. Our own scripts take slopes where runs give only forces or Berry phases, impose symmetry and sum rules, find the modes, and apply Gonze and Lee's formulas.", "caveats": ["In our tests r²SCAN's ε∞ was 7% above measurement in GaAs, but 29% in Cu₂O, whose band edge has d states."]}, "notes": ["Our DFT code calculated the response to a field and the vibrations at Γ by perturbation theory in LDA, for the relaxed crystal, in its magnetic order and averaged over that order's domains."], "caution": "Some of these results are doubtful; see the notes after them.", "structure": {"cell": {"a": 10.017}, "sites": [["Cs", "8c", 0.25, 0.25, 0.25], ["Na", "4a", 0, 0, 0], ["Fe", "4b", 0.5, 0.5, 0.5], ["Cl", "24e", 0.2656, 0, 0]], "relaxed_in": "LDA", "starting_structure": "a measured one from the Crystallography Open Database"}, "values": {"electronic_permittivity": 4.2, "static_permittivity": 9.4, "refractive_index": 2.05, "birefringence": 0, "lowest_optical_vibration_at_Γ_in_cm⁻¹": 55, "highest_vibration_at_Γ_without_the_longitudinal_shift_in_cm⁻¹": 300, "highest_vibration_at_Γ_with_the_longitudinal_shift_in_cm⁻¹": 302}, "notes_on_the_results": {"notes": ["Electronic permittivity ε∞, with the ions held: 4.20. Well below the gap and above the vibrations, the mean gives a refractive index of 2.050. In LDA, whose gaps are usually too narrow, the least direct gap is only 0.40 eV, so the index and the figures that follow from it may be too large. In our tests r²SCAN's ε∞ was 7% above measurement in GaAs, but 29% in Cu₂O, whose band edge has d states.", "Born charges in e, as means over directions: Cs +1.35, Na +1.49, Fe +3.63, Cl −1.30 (principal values −2.11, −0.90 and −0.90).", "Static permittivity, with the ions free and the cell held: 9.43. Of the 5.23 that the ions add to the mean, 3.09 comes from the vibration at 131 cm⁻¹ (kinetic energy 55% Cl, 27% Na and 17% Fe), 1.17 from that at 261 cm⁻¹ (74% Cl and 23% Fe) and 0.96 from that at 72 cm⁻¹ (51% Cs, 28% Cl and 14% Fe). The polar vibrations' mean frequency, weighted by what each adds and taken over inverse squares, is 117 cm⁻¹.", "Optical vibrations at Γ, without the longitudinal shift, in cm⁻¹: 55 (×3), 56 (×3), 72* (×3), 105 (×3), 131* (×3), 159 (×3), 184 (×2), 205* (×3), 261* (×3), 300. Those marked * are infrared-active. The lowest one's kinetic energy is 98% Cs, and the highest one's 100% Cl. With the field that a long polar wave brings, the highest frequency in any direction is 302 cm⁻¹, and that vibration's kinetic energy is 61% Cl and 31% Fe."], "on_the_method": {"caveats": ["In LDA, whose gaps are usually too narrow, the least direct gap is only 0.40 eV, so the index and the figures that follow from it may be too large."]}}, "run_times": {"this_calculation": ["Our DFT code, LDA DFPT Γ-point phonons, permittivity and Born charges with their ground state (20 atoms, 72 k-points, 96-point k-mesh for the field's response in a reduced basis, spin-polarised): 14 min on 16 vCPUs (AMD EPYC)."]}}